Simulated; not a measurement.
{"formula": "FeRuRh6", "space_group": "P4/mmm", "property": "Mössbauer parameters", "of": {"nucleus": "99Ru"}, "method": {"name": "r²SCAN", "program": "dft", "known_error": "In our tests its isomer shifts missed 11 measured ones by 0.06 mm/s on average, of a range of 1.9."}, "notes": ["The parameters are for atoms at rest. Velocities are for the γ ray of 89.4 keV. The coupling is eQVzz, for the excited level's tabulated quadrupole moment Q of +231 mb (Stone, IAEA, INDC(NDS)-0833, 2021).", "The hyperfine field rests on the calculated magnetic order, leaves out its orbital and dipolar parts, which can be as large, and isn't given as a value. In our tests on two oxides, with parallel spins, it was 0.9 and 2.9 times the measured one.", "The isomer shift is against Ru metal, from the density at the nucleus by a straight line that is fitted to the measured shifts of 11 sites. Four of those are complex ions, which we calculated in salts of our own choice. We haven't compared this nucleus's calculated couplings with measured ones.", "The gradients are those of the magnetic state, whose order, uneven filling of the orbitals or slight distortion can give a site a gradient or an asymmetry that the structure's symmetry forbids.", "The remaining notes are on the crystal's structure and ground state.", "r²SCAN puts the magnetic metals Cr, Fe and Co too low in energy beside many of their compounds, so one that has been made can seem unstable, most of all where that element is among its competing phases.", "r²SCAN can give a metal moments that are too large, or that the real one lacks, and can choose the wrong order."], "values": {"sites": {"Ru": {"isomer_shift_mm_per_s": -0.08, "quadrupole_coupling_mm_per_s": -0.02, "Vzz_1e21_V_per_m2": -0.31, "asymmetry": 0.39, "Vzz_axis": "along c", "contact_hyperfine_field_T": null}}}, "structure": {"cell": {"a": 3.779, "c": 7.605}, "sites": [["Fe", "1a", 0, 0, 0], ["Ru", "1b", 0, 0, 0.5], ["Rh", "1c", 0.5, 0.5, 0], ["Rh", "1d", 0.5, 0.5, 0.5], ["Rh", "4i", 0, 0.5, 0.252]], "relaxed_in": "r²SCAN", "starting_structure": "a calculated one from the Alexandria database"}, "ground_state": {"method": "r²SCAN", "program": "dft", "energy_above_hull_meV_per_atom": 18, "magnetic_order": "antiferromagnetic"}, "notes_on_the_results": {"notes": ["At Ru the calculation gives a contact hyperfine field of size 3.0 T.", "By Löwdin's projections, Ru's d orbitals hold 7.17 electrons, and dxy + dx²−y² − (dxz + dyz)/2 − dz² is +0.02, with z along the axis of Vzz. These counts move charge from anions to cations, so they compare only between sites with like neighbours, and to about 0.03 electron. A positive imbalance makes Vzz more positive, but uneven p orbitals, which aren't counted, often outweigh it."]}, "run_times": {"this_property": ["r²SCAN single point with electric field gradients, 2 runs (16 atoms, spin-polarised): 53 s (400 k-points) and 88 s (882 k-points) on 16 vCPUs (AMD EPYC).", "r²SCAN single point (16 atoms, 400 k-points, spin-polarised): 63 s on 16 vCPUs (AMD EPYC).", "Together these used 54 vCPU-minutes."]}}